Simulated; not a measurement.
{"formula": "YRhO3", "space_group": "Pnma", "property": "band gap", "method": {"name": "HSE06, without phonons or spin–orbit coupling, but for the values that name the coupling", "program": "dft"}, "notes": ["If this gap lies between the filled and the empty d levels of Rh, excitations within that shell can absorb light far below it."], "structure": {"cell": {"a": 5.751, "b": 7.586, "c": 5.227}, "sites": [["Y", "4c", 0.0836, 0.25, 0.4705], ["Rh", "4a", 0, 0, 0], ["O", "4c", 0.4489, 0.25, 0.6317], ["O", "8d", 0.1907, 0.5615, 0.6775]], "relaxed_in": "r²SCAN", "starting_structure": "a calculated one from the Materials Project"}, "values": {"band_gap_eV": 2.63, "gap_type": "direct", "valence_top_at": "Γ", "conduction_bottom_at": "Γ", "least_direct_gap_eV": 2.63, "band_gap_with_spin_orbit_eV": 2.61}, "ground_state": {"method": "r²SCAN", "program": "dft", "energy_above_hull_meV_per_atom": 0, "band_gap_eV": 1.2, "magnetic_order": "none"}, "notes_on_the_results": {"notes": ["The gap with spin–orbit coupling is HSE06's, less the 0.02 eV that the coupling takes from the gap in r²SCAN on this structure."], "on_the_method": {"known_error": "In our tests on 13 compounds of Ru, Rh or Os without moments, to which it gave under 2.3 eV, HSE06's gap was always wider than the measured one, by 0.35 eV on average."}}, "run_times": {"this_property": ["HSE06 single point with band energies (20 atoms, 90 k-points, bands at 7 k-points): 33 s on 16 vCPUs (AMD EPYC).", "r²SCAN+SOC single point with band energies (20 atoms, 54 k-points, with a search for the band edges over many further k-points): 20 s on 16 vCPUs (AMD EPYC).", "Together these used 14 vCPU-minutes.", "Of these, the runs added for a study of the band edges with spin–orbit coupling (methods run: r²SCAN+SOC) used 5.3 vCPU-minutes.", "A calculation may also rest on runs that weren't added for it."]}}